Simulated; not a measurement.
{"formula": "Mo2Pt", "space_group": "I4_1/amd", "property": "relaxed structure and formation energy", "method": {"name": "r²SCAN", "program": "dft", "known_error": "On alloys and other crystals with few anions or none in our tests, it missed measured formation enthalpies by 0.05 eV per atom and volumes by 1.5% on average. Its competing phases and elements may have used any of our builds. Put on one zero, their energies agreed within 0.13 meV per atom in nine of ten, but about one magnetic run in fifty ended in another state."}, "notes": ["A learned potential took the relaxation's first steps, and DFT finished it. No distortion of lower symmetry was looked for, except any that an order of spins or orbitals brings, so the crystal may be unstable against one.", "The values with spin–orbit coupling rest on a further run, with no atom moved. All the others leave it out.", "The hull is built from a list of measured and predicted phases of these elements, in the same method. Most of those were relaxed by a learned potential and then loosely by DFT, which in a few left the potential's cell as it was.", "In our tests the cohesive energies of 22 transition metals missed by 0.4 eV per atom on average, and a compound carries its elements' errors in proportion.", "The states at the Fermi level are averaged over about 0.1 eV.", "A label such as Mo1 counts that element's sites, in the structure's order.", "The formation energy is relative to bcc Mo and fcc Pt.", "Our list of phases has no other structure of this formula, so none was compared."], "structure": {"origin_choice": 2, "cell": {"a": 3.95, "c": 23.555}, "sites": [["Mo", "8e", 0, 0.25, 0.1241], ["Mo", "8e", 0, 0.25, 0.7927], ["Pt", "8e", 0, 0.25, 0.2907]], "relaxed_in": "r²SCAN", "before_relaxation": {"source": "a calculated one from the Alexandria database", "space_group": "I4_1/amd", "origin_choice": 2, "cell": {"a": 3.975, "c": 23.686}, "sites": [["Mo", "8e", 0, 0.25, 0.1241], ["Mo", "8e", 0, 0.25, 0.7928], ["Pt", "8e", 0, 0.25, 0.2909]]}}, "values": {"formation_energy_eV_per_atom": -0.142, "energy_above_hull_meV_per_atom": 90, "cohesive_energy_eV_per_atom": 5.79, "band_gap_eV": 0.0, "states_at_fermi_level_per_eV_per_atom": 0.89, "unenhanced_sommerfeld_coefficient_mJ_per_K2_per_mol_of_atoms": 2.09, "density_g_per_cm3": 13.99, "volume_Å3_per_atom": 15.31, "magnetic_order": "none", "formation_energy_with_spin_orbit_eV_per_atom": -0.142, "band_gap_with_spin_orbit_eV": 0.0, "states_at_fermi_level_with_spin_orbit_per_eV_per_atom": 0.88, "dimensions_of_bonding": 3, "is_polar": false, "nearest_neighbours_Å": {"Mo–Mo": 2.75, "Pt–Pt": 2.75}, "neighbours": {"Mo1": "8 Mo (2 at 2.75, 2 at 2.78 and 4 at 2.79 Å) and 4 Pt (2 at 2.79 and 2 at 2.82 Å) [cuboctahedron]", "Mo2": "6 Mo (2 at 2.75, 2 at 2.78 and 2 at 2.82 Å) and 6 Pt at 2.79 Å [cuboctahedron]", "Pt": "2 Pt at 2.75 Å and 10 Mo (8 at 2.79 and 2 at 2.82 Å) [cuboctahedron]"}, "lowest_mixture_of_other_formulas": [{"formula": "MoPt", "space_group": "Pmma", "share_of_atoms": 0.667, "formation_energy_eV_per_atom": -0.348, "structure_is_from": "the Materials Project"}, {"formula": "Mo", "share_of_atoms": 0.333}], "energy_above_that_mixture_meV_per_atom": 90}, "notes_on_the_results": {"notes": ["No lower state came from starting with parallel or opposed spins."]}, "run_times": {"relaxation_and_ground_state": ["The learned potential PET-MAD, first guess at the structure, which DFT may not use (12 atoms): 15 s on 4 vCPUs (AMD EPYC).", "r²SCAN single point, 19 runs (12 atoms): from 6 s (49 k-points, spin-polarised) to 32 s (243 k-points, spin-polarised, light settings) on 4 vCPUs, summing to 5.4 min.", "r²SCAN relaxation (12 atoms, 200 k-points, 6 steps): 26 s on 4 vCPUs (Intel Xeon Platinum 8488C).", "r²SCAN single point with band energies (12 atoms, 256 k-points, bands at 119 k-points): 22 s on 4 vCPUs (Intel Xeon Platinum 8488C).", "r²SCAN single point with density of states (12 atoms, 144 k-points, 1,152-point k-mesh for the density of states): 17 s on 4 vCPUs (Intel Xeon 6975P-C).", "r²SCAN+SOC single point with density of states (12 atoms, 144 k-points, 1,152-point k-mesh for the density of states): 69 s on 4 vCPUs (Intel Xeon 6975P-C).", "Together these used 31 vCPU-minutes."]}}